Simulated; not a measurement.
{"series": "TaCp(CO)4* → Ta(CO)4* + (Cp)* (Cp is cyclopentadienyl, C5H5), on the clean faces of conductors", "what_changes": "the face", "about": "These values are gathered from the members' own records, and the series may have further members that aren't given here. A pair of members is compared in the methods that have both. The methods disagree on it if two put it in opposite orders, each by more than any stated margin, and it's otherwise too close to tell if one is within that margin. Signs are counted likewise. A percentage is null where the mean size is within the margin. Agreement between methods doesn't show that they're right.", "quantities": [{"quantity": "the reaction's energy, in eV", "methods_and_checks": ["Plane-wave PAW DFT. rev-vdW-DF2 made the structures and vibrations, from starts that learned potentials proposed, and r²SCAN+rVV10, optB88-vdW and RPBE are single points on those structures. optB88-vdW is close kin to rev-vdW-DF2, so their agreement shows little, and RPBE has no dispersion, so it binds large fragments too weakly. A star marks what is adsorbed. Each fragment is alone in its cell on a clean face, where a film that grows is crowded and rough. Energies are electronic, with no zero-point energy unless they say so. Against 9 binding energies of H, O and small molecules on Ru, Rh and Ir, derived from measurements, the mean absolute error was 0.33 eV (29% of the mean size) in rev-vdW-DF2, 0.49 (43%) in r²SCAN+rVV10, 0.33 (29%) in optB88-vdW and 0.29 (25%) in RPBE. In rev-vdW-DF2, all of them were too strong. RPBE's error is mostly that of NH₃ and two alkanes, which it binds too weakly or not at all. In rev-vdW-DF2, 7 differences between them of over 0.2 eV (0.61 on average) were 25% off, and 100% had the right sign. So rev-vdW-DF2 missed our pass mark (0.2 eV and 25%, with differences under 50% off and 85% right in sign). Trends between faces are barely tested. No measured case had a halogen, a precursor or a large ligand, or was on Mo or a compound. In all 26 whole reactions that were checked against tabulated enthalpies (of metal halides, carbonyls and RuO₄), all four methods put the way from the gaseous precursor to the film too far uphill, by a mean 1.6 to 1.9 eV a molecule (47% to 57% of the mean size). Their spread doesn't show this error, and how it's shared among the steps is unknown."], "members": [{"member": "Al₃Ta(110)", "rev-vdW-DF2": -1.1, "r²SCAN+rVV10": -1.06, "optB88-vdW": -1.07, "RPBE": -1.45}, {"member": "TaSi₂(10-12)", "note": "TaCp(CO)4* moves an atom of the slab by 1.08 Å, so it doesn't simply lie on the face as that was cut. Ta(CO)4* moves an atom of the slab by 1.29 Å, so it doesn't simply lie on the face as that was cut.", "rev-vdW-DF2": -0.63, "r²SCAN+rVV10": -0.62, "optB88-vdW": -0.48, "RPBE": -0.9}, {"member": "ε-TaN(10-11)", "rev-vdW-DF2": -2.02, "r²SCAN+rVV10": -2.11, "optB88-vdW": -1.85, "RPBE": -1.65}], "agreement": {"margin": 0.05, "all methods but RPBE": {"on_each_member's_sign": {"agree": 3, "disagree": 0}, "on_each_pair's_order": {"agree": 3, "disagree": 0}}, "all methods": {"on_each_member's_sign": {"agree": 3, "disagree": 0}, "on_each_pair's_order": {"agree": 3, "disagree": 0}}, "r²SCAN+rVV10 against rev-vdW-DF2": {"on_each_member's_sign": {"agree": 3, "disagree": 0}, "on_each_pair's_order": {"agree": 3, "disagree": 0}, "mean_difference": -0.0133, "mean_absolute_difference_as_percent_of_the_mean_size": 3.7, "mean_absolute_difference_in_changes_between_members_as_percent_of_their_mean_size": 9.4}, "optB88-vdW against rev-vdW-DF2": {"on_each_member's_sign": {"agree": 3, "disagree": 0}, "on_each_pair's_order": {"agree": 3, "disagree": 0}, "mean_difference": 0.117, "mean_absolute_difference_as_percent_of_the_mean_size": 9.3, "mean_absolute_difference_in_changes_between_members_as_percent_of_their_mean_size": 10.1}, "RPBE against rev-vdW-DF2": {"on_each_member's_sign": {"agree": 3, "disagree": 0}, "on_each_pair's_order": {"agree": 3, "disagree": 0}, "mean_difference": -0.0833, "mean_absolute_difference_as_percent_of_the_mean_size": 26.4, "mean_absolute_difference_in_changes_between_members_as_percent_of_their_mean_size": 51.8}}}, {"quantity": "the barrier, as the rise from the reactants to the highest of them, the top and the products, in eV", "methods_and_checks": ["Plane-wave PAW DFT. rev-vdW-DF2 made the structures and vibrations, from starts that learned potentials proposed, and r²SCAN+rVV10, optB88-vdW and RPBE are single points on those structures. optB88-vdW is close kin to rev-vdW-DF2, so their agreement shows little, and RPBE has no dispersion, so it binds large fragments too weakly. A star marks what is adsorbed. Each fragment is alone in its cell on a clean face, where a film that grows is crowded and rough. Energies are electronic, with no zero-point energy unless they say so. Against 15 barriers of small molecules on Ru, Rh, Ir and NiAl, derived from measurements (three are those of functionals that match molecular beams, one of them RPBE), the mean absolute error was 0.41 eV (46% of the mean size) in rev-vdW-DF2, 0.50 (55%) in r²SCAN+rVV10, 0.35 (39%) in optB88-vdW and 0.16 (18%) in RPBE. On average rev-vdW-DF2 put the 7 from the gas 0.56 eV (77%) too low, the 5 splittings on the surface 0.29 eV (31%) too low and the 3 recombinations 0.28 eV (22%) too high. In rev-vdW-DF2, 29 differences between them of over 0.2 eV (0.87 on average) were 58% off, and 86% had the right sign. So rev-vdW-DF2 missed our pass mark (0.2 eV and 25%, with differences under 50% off and 85% right in sign). RPBE met it. Trends between faces are barely tested. No measured case had a halogen, a precursor or a large ligand, or was on Mo or a silicide. In all 26 whole reactions that were checked against tabulated enthalpies (of metal halides, carbonyls and RuO₄), all four methods put the way from the gaseous precursor to the film too far uphill, by a mean 1.6 to 1.9 eV a molecule (47% to 57% of the mean size). Their spread doesn't show this error, and how it's shared among the steps is unknown."], "members": [{"member": "Al₃Ta(110)", "rev-vdW-DF2": 0.75, "r²SCAN+rVV10": 0.91, "optB88-vdW": 0.64, "RPBE": 0.57}, {"member": "TaSi₂(10-12)", "note": "The reactants are still whole on both sides of this saddle, so it only changes how they're bound. TaCp(CO)4* moves an atom of the slab by 1.08 Å, so it doesn't simply lie on the face as that was cut. Ta(CO)4* moves an atom of the slab by 1.29 Å, so it doesn't simply lie on the face as that was cut. The top moves an atom of the slab by 1.13 Å, so it doesn't simply lie on the face as that was cut.", "rev-vdW-DF2": 1.13, "r²SCAN+rVV10": 1.26, "optB88-vdW": 1.04, "RPBE": 0.99}, {"member": "ε-TaN(10-11)", "rev-vdW-DF2": 0.31, "r²SCAN+rVV10": 0.34, "optB88-vdW": 0.33, "RPBE": 0.39}], "agreement": {"margin": 0.05, "all methods but RPBE": {"on_each_member's_sign": {"agree": 3, "disagree": 0}, "on_each_pair's_order": {"agree": 3, "disagree": 0}}, "all methods": {"on_each_member's_sign": {"agree": 3, "disagree": 0}, "on_each_pair's_order": {"agree": 3, "disagree": 0}}, "r²SCAN+rVV10 against rev-vdW-DF2": {"on_each_member's_sign": {"agree": 3, "disagree": 0}, "on_each_pair's_order": {"agree": 3, "disagree": 0}, "mean_difference": 0.107, "mean_absolute_difference_as_percent_of_the_mean_size": 14.6, "mean_absolute_difference_in_changes_between_members_as_percent_of_their_mean_size": 15.9}, "optB88-vdW against rev-vdW-DF2": {"on_each_member's_sign": {"agree": 3, "disagree": 0}, "on_each_pair's_order": {"agree": 3, "disagree": 0}, "mean_difference": -0.06, "mean_absolute_difference_as_percent_of_the_mean_size": 10.0, "mean_absolute_difference_in_changes_between_members_as_percent_of_their_mean_size": 15.9}, "RPBE against rev-vdW-DF2": {"on_each_member's_sign": {"agree": 3, "disagree": 0}, "on_each_pair's_order": {"agree": 3, "disagree": 0}, "mean_difference": -0.08, "mean_absolute_difference_as_percent_of_the_mean_size": 18.3, "mean_absolute_difference_in_changes_between_members_as_percent_of_their_mean_size": 31.7}}}]}